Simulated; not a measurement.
{"formula": "Sb2O3", "space_group": "Pccn", "property": "infrared spectrum", "method": {"name": "r²SCAN, from the harmonic vibrations at Γ and the Born charges", "program": "dft", "known_error": "In our tests of r²SCAN on 200 measured infrared and Raman lines of 41 crystals, half of the frequencies were within 1.6% and nine in ten within 7%, soft ones worst, but no intensity was compared with a measurement."}, "notes": ["By symmetry, the optical modes are 7Ag + 7B1g + 8B2g + 8B3g, seen in Raman spectra alone; 6B1u + 7B2u + 7B3u, seen in infrared spectra alone; and 7Au, seen in neither.", "Only a few kinds of bond are examined in naming a mode's motion, so it may also stretch others.", "The lines are at their harmonic, transverse frequencies. Stability away from Γ wasn't calculated. Intensities are areas, averaged over directions and for a mole of the formula as it's written. A relative one has the largest as 100, and is null where symmetry forbids the line. Brackets give the direction of the field that is absorbed. Only the main shares of the kinetic energy are given.", "The values leave out spin–orbit coupling.", "The remaining notes are on the crystal's structure and ground state.", "The gap in r²SCAN is typically 20 to 30% too narrow, by our tests."], "caution": "Some of these results are doubtful; see the notes after them.", "structure": {"cell": {"a": 5.029, "b": 12.519, "c": 5.438}, "sites": [["Sb", "8e", 0.0465, 0.1274, 0.1786], ["O", "4c", 0.25, 0.25, 0.0247], ["O", "8e", 0.152, 0.0592, 0.8567]], "relaxed_in": "r²SCAN", "starting_structure": "a measured one from the Crystallography Open Database"}, "values": {"infrared_active_lines": 20, "strongest_line_cm-1": 389, "its_intensity_km_per_mol": 1496, "total_intensity_km_per_mol": 4690, "highest_polar_longitudinal_frequency_cm-1": 714, "lines": [{"frequency_cm-1": 9, "symmetry": "B2u (∥ b)", "relative_intensity": 9, "raman_active": false, "kinetic_energy": "Sb 79%, O 21%"}, {"frequency_cm-1": 22, "symmetry": "B2g", "relative_intensity": null, "raman_active": true, "kinetic_energy": "Sb 90%"}, {"frequency_cm-1": 45, "symmetry": "Au", "relative_intensity": null, "raman_active": false, "kinetic_energy": "Sb 78%, O 22%"}, {"frequency_cm-1": 54, "symmetry": "B3u (∥ a)", "relative_intensity": 2, "raman_active": false, "kinetic_energy": "Sb 94%"}, {"frequency_cm-1": 70, "symmetry": "Ag", "relative_intensity": null, "raman_active": true, "kinetic_energy": "Sb 83%, O 17%"}, {"frequency_cm-1": 74, "symmetry": "B3g", "relative_intensity": null, "raman_active": true, "kinetic_energy": "Sb 81%, O 19%"}, {"frequency_cm-1": 96, "symmetry": "B2u (∥ b)", "relative_intensity": 13, "raman_active": false, "kinetic_energy": "O 51%, Sb 49%"}, {"frequency_cm-1": 100, "symmetry": "B3g", "relative_intensity": null, "raman_active": true, "kinetic_energy": "Sb 84%, O 16%"}, {"frequency_cm-1": 103, "symmetry": "B2g", "relative_intensity": null, "raman_active": true, "kinetic_energy": "Sb 72%, O 28%"}, {"frequency_cm-1": 104, "symmetry": "B1g", "relative_intensity": null, "raman_active": true, "kinetic_energy": "Sb 83%, O 17%"}, {"frequency_cm-1": 116, "symmetry": "Au", "relative_intensity": null, "raman_active": false, "kinetic_energy": "Sb 98%"}, {"frequency_cm-1": 122, "symmetry": "B3u (∥ a)", "relative_intensity": 0, "raman_active": false, "kinetic_energy": "O 81%, Sb 19%"}, {"frequency_cm-1": 130, "symmetry": "B3g", "relative_intensity": null, "raman_active": true, "kinetic_energy": "O 81%, Sb 19%"}, {"frequency_cm-1": 139, "symmetry": "B1u (∥ c)", "relative_intensity": 3, "raman_active": false, "kinetic_energy": "Sb 80%, O 20%"}, {"frequency_cm-1": 144, "symmetry": "Ag", "relative_intensity": null, "raman_active": true, "kinetic_energy": "O 59%, Sb 41%"}, {"frequency_cm-1": 145, "symmetry": "B2g", "relative_intensity": null, "raman_active": true, "kinetic_energy": "O 52%, Sb 48%"}, {"frequency_cm-1": 147, "symmetry": "B3g", "relative_intensity": null, "raman_active": true, "kinetic_energy": "Sb 57%, O 43%"}, {"frequency_cm-1": 148, "symmetry": "B1g", "relative_intensity": null, "raman_active": true, "kinetic_energy": "Sb 99%"}, {"frequency_cm-1": 179, "symmetry": "B1u (∥ c)", "relative_intensity": 7, "raman_active": false, "kinetic_energy": "Sb 58%, O 42%"}, {"frequency_cm-1": 183, "symmetry": "Ag", "relative_intensity": null, "raman_active": true, "kinetic_energy": "Sb 80%, O 20%"}, {"frequency_cm-1": 184, "symmetry": "B2u (∥ b)", "relative_intensity": 0, "raman_active": false, "kinetic_energy": "O 68%, Sb 32%"}, {"frequency_cm-1": 193, "symmetry": "B1g", "relative_intensity": null, "raman_active": true, "kinetic_energy": "Sb 79%, O 21%"}, {"frequency_cm-1": 202, "symmetry": "Au", "relative_intensity": null, "raman_active": false, "kinetic_energy": "Sb 81%, O 19%"}, {"frequency_cm-1": 207, "symmetry": "B3u (∥ a)", "relative_intensity": 0, "raman_active": false, "kinetic_energy": "Sb 71%, O 29%"}, {"frequency_cm-1": 213, "symmetry": "Ag", "relative_intensity": null, "raman_active": true, "kinetic_energy": "O 52%, Sb 48%"}, {"frequency_cm-1": 224, "symmetry": "B2g", "relative_intensity": null, "raman_active": true, "kinetic_energy": "Sb 65%, O 35%"}, {"frequency_cm-1": 236, "symmetry": "B1u (∥ c)", "relative_intensity": 1, "raman_active": false, "kinetic_energy": "O 78%, Sb 22%"}, {"frequency_cm-1": 259, "symmetry": "B3g", "relative_intensity": null, "raman_active": true, "kinetic_energy": "O 62%, Sb 38%"}, {"frequency_cm-1": 269, "symmetry": "B2u (∥ b)", "relative_intensity": 1, "raman_active": false, "kinetic_energy": "O 70%, Sb 30%"}, {"frequency_cm-1": 270, "symmetry": "Au", "relative_intensity": null, "raman_active": false, "kinetic_energy": "O 77%, Sb 23%"}, {"frequency_cm-1": 279, "symmetry": "B1g", "relative_intensity": null, "raman_active": true, "kinetic_energy": "O 78%, Sb 22%"}, {"frequency_cm-1": 292, "symmetry": "B2g", "relative_intensity": null, "raman_active": true, "kinetic_energy": "O 89%"}, {"frequency_cm-1": 294, "symmetry": "B3u (∥ a)", "relative_intensity": 2, "raman_active": false, "kinetic_energy": "O 88%"}, {"frequency_cm-1": 302, "symmetry": "Ag", "relative_intensity": null, "raman_active": true, "kinetic_energy": "O 66%, Sb 34%"}, {"frequency_cm-1": 324, "symmetry": "B1u (∥ c)", "relative_intensity": 27, "raman_active": false, "kinetic_energy": "O 60%, Sb 40%"}, {"frequency_cm-1": 389, "symmetry": "B2u (∥ b)", "relative_intensity": 100, "raman_active": false, "kinetic_energy": "O 81%, Sb 19%", "motion": "stretches Sb–O"}, {"frequency_cm-1": 429, "symmetry": "B3u (∥ a)", "relative_intensity": 31, "raman_active": false, "kinetic_energy": "O 90%", "motion": "stretches Sb–O"}, {"frequency_cm-1": 442, "symmetry": "B1g", "relative_intensity": null, "raman_active": true, "kinetic_energy": "O 89%"}, {"frequency_cm-1": 467, "symmetry": "Au", "relative_intensity": null, "raman_active": false, "kinetic_energy": "O 88%", "motion": "stretches Sb–O"}, {"frequency_cm-1": 489, "symmetry": "B2g", "relative_intensity": null, "raman_active": true, "kinetic_energy": "O 94%", "motion": "stretches Sb–O"}, {"frequency_cm-1": 493, "symmetry": "B3g", "relative_intensity": null, "raman_active": true, "kinetic_energy": "O 90%", "motion": "stretches Sb–O"}, {"frequency_cm-1": 497, "symmetry": "Au", "relative_intensity": null, "raman_active": false, "kinetic_energy": "O 99%"}, {"frequency_cm-1": 504, "symmetry": "Ag", "relative_intensity": null, "raman_active": true, "kinetic_energy": "O 90%", "motion": "stretches Sb–O"}, {"frequency_cm-1": 528, "symmetry": "B1g", "relative_intensity": null, "raman_active": true, "kinetic_energy": "O 99%", "motion": "stretches Sb–O"}, {"frequency_cm-1": 531, "symmetry": "B2u (∥ b)", "relative_intensity": 0, "raman_active": false, "kinetic_energy": "O 93%", "motion": "stretches Sb–O"}, {"frequency_cm-1": 531, "symmetry": "B1u (∥ c)", "relative_intensity": 69, "raman_active": false, "kinetic_energy": "O 93%", "motion": "stretches Sb–O"}, {"frequency_cm-1": 572, "symmetry": "B1u (∥ c)", "relative_intensity": 2, "raman_active": false, "kinetic_energy": "O 89%", "motion": "stretches Sb–O"}, {"frequency_cm-1": 576, "symmetry": "B3u (∥ a)", "relative_intensity": 12, "raman_active": false, "kinetic_energy": "O 95%", "motion": "stretches Sb–O"}, {"frequency_cm-1": 588, "symmetry": "Ag", "relative_intensity": null, "raman_active": true, "kinetic_energy": "O 95%", "motion": "stretches Sb–O"}, {"frequency_cm-1": 588, "symmetry": "B3g", "relative_intensity": null, "raman_active": true, "kinetic_energy": "O 95%", "motion": "stretches Sb–O"}, {"frequency_cm-1": 603, "symmetry": "B2g", "relative_intensity": null, "raman_active": true, "kinetic_energy": "O 98%", "motion": "stretches Sb–O"}, {"frequency_cm-1": 627, "symmetry": "Au", "relative_intensity": null, "raman_active": false, "kinetic_energy": "O 93%", "motion": "stretches Sb–O"}, {"frequency_cm-1": 666, "symmetry": "B3u (∥ a)", "relative_intensity": 20, "raman_active": false, "kinetic_energy": "O 95%", "motion": "stretches Sb–O"}, {"frequency_cm-1": 670, "symmetry": "B1g", "relative_intensity": null, "raman_active": true, "kinetic_energy": "O 95%", "motion": "stretches Sb–O"}, {"frequency_cm-1": 677, "symmetry": "B2g", "relative_intensity": null, "raman_active": true, "kinetic_energy": "O 94%", "motion": "stretches Sb–O"}, {"frequency_cm-1": 679, "symmetry": "B2u (∥ b)", "relative_intensity": 12, "raman_active": false, "kinetic_energy": "O 97%", "motion": "stretches Sb–O"}, {"frequency_cm-1": 715, "symmetry": "B3g", "relative_intensity": null, "raman_active": true, "kinetic_energy": "O 95%", "motion": "stretches Sb–O"}]}, "measured": ["The measured highest Raman-active phonon that isn't an LO mode is 683 cm⁻¹, by Raman scattering (Sans et al., 2021).", "A measured frequency includes anharmonicity, which a harmonic one leaves out, and a mode that the measurement doesn't see can lie higher."], "ground_state": {"method": "r²SCAN", "program": "dft", "energy_above_hull_meV_per_atom": 0, "magnetic_order": "none"}, "notes_on_the_results": {"notes": ["The Born charges, as means over directions and each element's atoms, are 3.67 for Sb and −2.45 for O. A line's dipole needn't follow from the mean Born charges, since their principal values run from 2.50 to 4.69 for Sb and from −4.09 to −0.93 for O.", "The polar mode at 9 cm⁻¹ is so soft that a small error in the forces would move it far.", "The lowest vibration at Γ, at 9 cm⁻¹, is too near zero to tell whether the crystal would distort."]}, "run_times": {"this_property": ["r²SCAN DFPT Γ-point phonons, permittivity and Born charges with their ground state (20 atoms, 48 k-points, further k-points of its own for the field's response): 67 s on 16 vCPUs (AMD EPYC).", "r²SCAN DFPT Γ-point phonons with their ground state (20 atoms, 160 k-points): 1.9 min on 16 vCPUs (AMD EPYC).", "Together these used 49 vCPU-minutes."]}}